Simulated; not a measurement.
{"formula": "C12H12N2OS", "space_group": "P2_1", "property": "Bader charges", "method": {"name": "r²SCAN+rVV10, with Bader's analysis of the density", "program": "our DFT code", "known_error": "In our tests on over 100 crystals, our DFT code's and VASP's mean charges of an element differed by 0.01 e in the median, and by about 0.3 e at most, in perchlorates, where our DFT code's match a calculation with all the electrons."}, "notes": ["Sites are numbered by element in the order of the structure's list, and are given only where an element's atoms differ by 0.05 e or more.", "A Bader charge is not an oxidation state: in a salt it's usually smaller, and in an alloy it also counts how the atoms share the space.", "Our own script averages the atoms' charges, and gives any maximum of the density on a bond between two like atoms of a non-metal or metalloid to those atoms.", "The remaining notes are on the crystal's structure and ground state.", "In a crystal of molecules, the gap in r²SCAN+rVV10 was typically 35 to 45% narrower than by G₀W₀ in our tests."], "structure": {"cell": {"a": 5.162, "b": 9.988, "c": 10.626, "beta": 103.08}, "sites": [["C", "2a", 0.0509, 0, 0.2914], ["C", "2a", 0.0313, 0.4252, 0.4862], ["C", "2a", 0.0665, 0.6024, 0.7879], ["C", "2a", 0.0681, 0.5019, 0.5992], ["C", "2a", 0.1198, 0.2233, 0.796], ["C", "2a", 0.1308, 0.7869, 0.1766], ["C", "2a", 0.1849, 0.453, 0.398], ["C", "2a", 0.2518, 0.9016, 0.2673], ["C", "2a", 0.2413, 0.3516, 0.9773], ["C", "2a", 0.2579, 0.607, 0.6188], ["C", "2a", 0.3758, 0.5558, 0.4209], ["C", "2a", 0.4147, 0.6345, 0.5311], ["H", "2a", 0.0334, 0.6354, 0.8798], ["H", "2a", 0.1141, 0.8453, 0.5317], ["H", "2a", 0.137, 0.8852, 0.9938], ["H", "2a", 0.1321, 0.1162, 0.8166], ["H", "2a", 0.1478, 0.243, 0.6991], ["H", "2a", 0.1597, 0.3947, 0.3099], ["H", "2a", 0.2796, 0.7108, 0.1729], ["H", "2a", 0.3589, 0.8581, 0.3588], ["H", "2a", 0.3642, 0.745, 0.776], ["H", "2a", 0.4011, 0.9502, 0.2246], ["H", "2a", 0.436, 0.2128, 0.4508], ["H", "2a", 0.4977, 0.5723, 0.3516], ["O", "2a", 0.3381, 0.2881, 0.8876], ["N", "2a", 0.0214, 0.8384, 0.0463], ["N", "2a", 0.2521, 0.6662, 0.7346], ["S", "2a", 0.4427, 0.4341, 0.0979]], "relaxed_in": "r²SCAN+rVV10", "starting_structure": "a measured one from the Crystallography Open Database"}, "values": {"mean_charges_e": {"C": 0.19, "H": 0.13, "O": -1.12, "N": -1.31, "S": -0.03}, "charges_of_unlike_sites_e": {"C1": 0.0, "C2": -0.05, "C3": 0.36, "C4": -0.03, "C5": 0.39, "C6": 0.37, "C7": -0.06, "C8": 0.03, "C9": 0.9, "C10": 0.4, "C11": -0.05, "C12": -0.03, "H1": 0.08, "H2": 0.05, "H3": 0.48, "H4": 0.07, "H5": 0.08, "H6": 0.04, "H7": 0.08, "H8": 0.04, "H9": 0.47, "H10": 0.04, "H11": 0.07, "H12": 0.03, "N1": -1.28, "N2": -1.35}, "mean_basin_volumes_Å3": {"C": 9.5, "H": 6.1, "O": 13.3, "N": 14.3, "S": 34.1}}, "ground_state": {"method": "r²SCAN+rVV10", "program": "our DFT code", "energy_above_hull_meV_per_atom": 183, "magnetic_order": "none"}, "run_times": {"this_property": ["Our DFT code, r²SCAN+rVV10 single point with Bader charges (56 atoms, 72 k-points): 42 s on 16 vCPUs (AMD EPYC)."]}}